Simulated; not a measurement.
{"formula": "ClF3", "space_group": "Pnma", "property": "spin–orbit splittings at the band edges", "method": {"name": "r²SCAN with spin–orbit coupling", "program": "dft", "known_error": "In our tests on 11 semiconductors with no atom heavier than tellurium, r²SCAN's split-off energies were typically 5% under the measured ones (in Carrier and Wei, arXiv:cond-mat/0403409), while its gaps are usually too narrow, and its spin splittings have had only one test against measurement (Sakano et al., arXiv:1205.3005)."}, "notes": ["The bands, and so the gap, were made self-consistent with spin–orbit coupling, with no atom moved.", "The crystal has an inversion, which with time reversal keeps every level twofold, so no band's spins are split.", "Coordinates of k are in the reciprocal axes of the conventional cell.", "The remaining notes are on the crystal's structure and ground state.", "In a crystal of molecules, the gap in r²SCAN+rVV10 was typically 35 to 45% narrower than by G₀W₀ in our tests."], "values": {"r²SCAN_gap_without_the_coupling_eV": 3.24, "r²SCAN_gap_with_the_coupling_eV": 3.23, "valence_top_at": "near k = (0, 0.06, 0.28)", "conduction_bottom_at": "near k = (0, 0.32, 0.36)", "valence_spin_splitting_meV": 0, "valence_spin_splitting_coefficient_α_eV_Å": 0, "conduction_spin_splitting_meV": 0, "conduction_spin_splitting_coefficient_α_eV_Å": 0}, "structure": {"cell": {"a": 8.472, "b": 6.02, "c": 4.336}, "sites": [["Cl", "4c", 0.16, 0.25, 0.1109], ["F", "4c", 0.0432, 0.25, 0.4044], ["F", "8d", 0.1525, 0.5376, 0.1283]], "relaxed_in": "r²SCAN+rVV10", "starting_structure": "a calculated one from the Materials Project"}, "ground_state": {"method": "r²SCAN+rVV10", "program": "dft", "energy_above_hull_meV_per_atom": 0, "magnetic_order": "none"}, "notes_on_the_results": {"notes": ["Without the coupling, neither edge is a threefold level that lies clear of the other bands, so no split-off energy is given."]}, "run_times": {"this_property": ["r²SCAN single point, 2 runs (16 atoms): 8 s (54 k-points) and 16 s (180 k-points) on 4 vCPUs (AMD EPYC).", "r²SCAN single point with band energies (16 atoms, 54 k-points, bands at 72 k-points): 10 s on 16 vCPUs (AMD EPYC).", "r²SCAN single point with band energies, 2 runs (16 atoms, 54 k-points): 12 s (bands at 16 k-points) and 13 s (bands at 27 k-points) on 4 vCPUs (AMD EPYC).", "r²SCAN+SOC single point with band energies (16 atoms, 54 k-points, with a search for the band edges over many further k-points): 11 s on 16 vCPUs (AMD EPYC).", "Together these used 8.9 vCPU-minutes."]}}